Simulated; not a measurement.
{"formula": "Ni3PtO", "space_group": "Pm-3m", "property": "plasma frequency and Fermi velocity", "method": {"name": "r²SCAN", "program": "The DFT code and BoltzTraP2 26.3.1", "known_error": "In our tests on 28 metals, its plasma frequencies missed the measured ones by 13% in the median and were mostly too high, most of all in the magnets Fe and FeSn, at 1.7 and 2.6 times the measured."}, "notes": ["BoltzTraP2 interpolated the bands from 322 irreducible k-points. The sums over the Fermi surface are at 300 K, without spin–orbit coupling, averaged over magnetic domains. The plasma frequency is Drude's, unscreened. All electrons are taken to have one mean free path λ, which isn't calculated. Correlations that make electrons heavier are left out.", "These are the figures of the magnetic order that is given, and can change much with that order.", "The remaining notes are on the crystal's structure and ground state.", "r²SCAN can give a metal moments that are too large, or that the real one lacks, and can choose the wrong order."], "caution": "The crystal's structure or ground state is in some doubt; see the notes after the results.", "values": {"plasma_frequency_eV": 3.94, "rms_fermi_velocity_1e5_m_per_s": 3.32, "resistivity_times_mean_free_path_1e-16_ohm_m2": 11.4, "spin_polarisation_of_current_percent": -24}, "structure": {"cell": {"a": 3.833}, "sites": [["Ni", "3c", 0, 0.5, 0.5], ["Pt", "1a", 0, 0, 0], ["O", "1b", 0.5, 0.5, 0.5]], "relaxed_in": "r²SCAN", "starting_structure": "a calculated one from the Alexandria database"}, "ground_state": {"method": "r²SCAN", "program": "dft", "energy_above_hull_meV_per_atom": 264, "magnetic_order": "ferrimagnetic"}, "notes_on_the_results": {"notes": ["The mean plasma frequency is 2.43 eV for the majority spin and 3.11 eV for the minority spin, which add in squares. In these sums the two spins have 0.24 and 0.36 states per eV and atom, with root-mean-square velocities of 3.23 and 3.39 × 10⁵ m/s. With one relaxation time, the current's spin polarisation is 24%, in favour of the minority spin.", "The remaining notes are on the crystal's structure and ground state.", "In its magnetic order, a distortion strains the crystal by up to 0.6%, which is averaged out in the structure that is given."]}, "run_times": {"this_property": ["r²SCAN single point with band energies (5 atoms, 1,458 k-points, bands at 135 k-points, spin-polarised): 32 s on 4 vCPUs (AMD EPYC).", "r²SCAN single point with band energies, 2 runs (5 atoms, 1,458 k-points, spin-polarised): 11 s (bands at 322 k-points) and 14 s (bands at 320 k-points) on 16 vCPUs (AMD EPYC).", "BoltzTraP2, band interpolation and Boltzmann transport, 2 runs (5 atoms, 11 bands): 6 s (135 irreducible k-points) and 9 s (322 irreducible k-points) on 4 vCPUs (AMD EPYC).", "Together these used 9.8 vCPU-minutes."]}}